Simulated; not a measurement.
{"formula": "Mn3Si2Te6", "space_group": "P-31c", "property": "magnetic ground state among collinear orders", "method": {"name": "r²SCAN+rVV10", "program": "dft", "known_error": "On insulators without a U in our tests, it told rightly whether a magnet has a net moment or is an antiferromagnet in 124 of 135, missed measured ordered moments by 0.4 μB on average, and gave an order to 9 of 22 that really have none. Its competing phases and elements may have used any of our builds. Put on one zero, their energies agreed within 0.13 meV per atom in nine of ten, but about one magnetic run in fifty ended in another state."}, "notes": ["The moments are spins alone, and a site's is that within a sphere whose radius is about 0.4 of its atom's shortest bond.", "A label such as Mn1 counts that element's sites, in the structure's order.", "The values with spin–orbit coupling rest on a further run, with no atom moved and the spins started along c. All the others leave it out.", "A crystal with this formula and space group has been made, but this one began from another, predicted structure, and needn't have the same arrangement of atoms.", "Without a U, the gap in r²SCAN+rVV10 of a compound with moments on an open d shell can be several times too narrow."], "caution": "Some of these results are doubtful; see the notes after them.", "values": {"magnetic_order": "ferrimagnetic", "kind_of_order_is_decided_in_this_method": true, "net_moment_μB_per_formula_unit": 5.0, "magnetisation_T": 0.19, "site_moments_μB": {"Mn1": -4.36, "Mn2": 4.4}, "with_spin_orbit": {"sizes_of_spin_moments_μB": {"Mn": 4.39}, "net_spin_moment_μB_per_formula_unit": 5.0}, "without_it_on_the_same_k_points": {"sizes_of_spin_moments_μB": {"Mn": 4.39}, "net_spin_moment_μB_per_formula_unit": 5.0}, "list_of_orders": [{"order": "the ground state's order (spins opposed in all of the Mn1–Mn2 pairs at 3.69 Å, none of the Mn2–Mn2 pairs at 4.11 Å and all of the Mn1–Mn2 pairs at 5.30 Å)", "energy_meV_per_magnetic_atom": -57}, {"order": "spins opposed in all of the Mn1–Mn2 pairs at 3.69 Å, 1/3 of the Mn2–Mn2 pairs at 4.11 Å and 2/3 of the Mn1–Mn2 pairs at 5.30 Å", "energy_meV_per_magnetic_atom": -54}, {"order": "spins opposed in 3/4 of the Mn1–Mn2 pairs at 3.69 Å, half of the Mn2–Mn2 pairs at 4.11 Å and 3/4 of the Mn1–Mn2 pairs at 5.30 Å", "energy_meV_per_magnetic_atom": -52}, {"order": "parallel spins", "energy_meV_per_magnetic_atom": 0}]}, "structure": {"cell": {"a": 7.08, "c": 13.991}, "sites": [["Mn", "2c", "1/3", "2/3", 0.25], ["Mn", "4f", "1/3", "2/3", 0.5081], ["Si", "4e", 0, 0, 0.1656], ["Te", "12i", 0.012, 0.3516, 0.1223]], "relaxed_in": "r²SCAN+rVV10", "starting_structure": "a calculated one from the Materials Project"}, "ground_state": {"method": "r²SCAN+rVV10", "program": "dft", "energy_above_hull_meV_per_atom": 30}, "notes_on_the_results": {"notes": ["By their coarse meshes of k-points, the list's energies can be several meV off.", "Spins are opposed in all of the Mn1–Mn2 pairs at 3.61 Å and in none of the Mn2–Mn2 pairs at 4.09 Å.", "This is the lowest state found from 17 collinear starts. The list's distances and energies, per Mn, are from rougher runs with fewer k-points, on the structure relaxed from parallel spins. With the two compared states relaxed and with the full k-points, this state lies 61 meV per Mn below parallel spins. The list leaves out further states, from −52 up. In the list, the state at 0 is a metal."]}}